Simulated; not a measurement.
{"formula": "ZnPt(CN)4", "space_group": "P4_2/mcm", "property": "band gap under pressure", "method": {"name": "r²SCAN, from cells of slightly less and more volume with the shape and atoms relaxed, at 0 K", "program": "dft", "known_error": "In our tests of r²SCAN on nine mostly stiff crystals without moments, the gap's dE/d ln V was on average 1.0 eV from the measured one and its dE/dP 7 meV per GPa, though a soft crystal's error per GPa can be many times that."}, "notes": ["The slopes leave out spin–orbit coupling, which can change them.", "The remaining notes are on the crystal's structure and ground state.", "The gap in r²SCAN is typically 20 to 30% too narrow, by our tests.", "With spin–orbit coupling a gap in r²SCAN is usually too narrow, so it needn't be nearer the real one than the gap without."], "caution": "Some of these results are doubtful; see the notes after them.", "structure": {"cell": {"a": 5.357, "c": 13.429}, "sites": [["Zn", "2b", 0, 0, 0.25], ["Pt", "2c", 0.5, 0.5, 0], ["C", "8o", 0.3154, 0.3154, 0.1033], ["N", "8o", 0.2055, 0.2055, 0.1631]], "relaxed_in": "r²SCAN", "starting_structure": "a measured one from the Crystallography Open Database"}, "values": {"gap_slope_with_pressure_meV_per_GPa": null, "gap_slope_with_log_volume_eV": null, "least_direct_gap_slope_with_log_volume_eV": null, "hydrostatic_bulk_modulus_GPa": 35.3}, "ground_state": {"method": "r²SCAN", "program": "dft", "energy_above_hull_meV_per_atom": 225, "band_gap_eV": 4.46, "band_gap_with_spin_orbit_eV": 4.14, "magnetic_order": "none"}, "notes_on_the_results": {"notes": ["With 2% less and more volume (steps of 0.02 in ln V), and the shape and atoms relaxed, the pressure changes by +0.65 and −0.76 GPa, which is a bulk modulus of 35.3 GPa. Each 1% of volume changes a by 0.85% and c by −0.70%.", "The r²SCAN gap changes by +3 meV when squeezed and by −27 meV when stretched. Those make no single slope. The squeezed side alone gives a dE/d ln V of −0.15 eV and the stretched side −1.34, and neither counts as a result.", "The least direct gap changes by −51 meV when squeezed and by +13 meV when stretched. Those make no single slope. The squeezed side alone gives a dE/d ln V of 2.53 eV and the stretched side 0.66, and neither counts as a result.", "Its elastic constants didn't settle whether the structure is mechanically stable, and these results are for it with its symmetry kept."]}, "run_times": {"this_property": ["r²SCAN relaxation in a fixed cell, 7 runs (20 atoms, 100 k-points): from 6 s (1 step) to 15 s (4 steps) on 16 vCPUs (AMD EPYC), summing to 80 s.", "r²SCAN single point with band energies, 3 runs (20 atoms, 32 k-points, bands at 16 k-points): 16 to 18 s each on 4 vCPUs (AMD EPYC), summing to 50 s.", "Together these used 25 vCPU-minutes."]}}